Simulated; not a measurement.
{"material": "anatase TiO₂ with 1 Y for Ti and 1 Sb for Ti in 8 formula units, in the lowest arrangement found, stress-free", "wanted": "its permittivity, soft modes and gap, as a capacitor's dielectric", "series": ["anatase TiO₂ with 1 M for Ti and 1 Sb for Ti in 8 formula units, in the lowest arrangement found, stress-free: M changes", "anatase TiO₂ with 1 Y for Ti in 8 formula units, made neutral, in the lowest arrangement found, stress-free: what makes it neutral changes", "anatase TiO₂ with 1 Y for Ti and 1 M for Ti in 8 formula units, in the lowest arrangement found, stress-free: M changes", "anatase TiO₂ with n times 1 Y for Ti and 1 Sb for Ti, in the lowest arrangement found, stress-free: the share changes"], "method": "Plane-wave PAW DFT in VASP 6.6.1 (a patched build, r10), at 0 K and without spin, in a neutral periodic cell, Ti₆YSbO₁₆. It has a cutoff of 600 eV, mostly the GW potentials, a correction for Pulay stress, and 8 k-points, moved a quarter of a step off Γ. The learned potential PET-MAD relaxed all 3 distinct arrangements of the added and missing atoms. It then searched for distortions from 40 shaken starts, and PBEsol relaxed its lowest 3 minima and went on from the lowest. Each functional relaxed the atoms and the lattice itself, and went on downhill wherever a vibration at Γ was unstable, alone or with a strain, whose stiffness was taken from the learned potential. So only distortions with this cell's period were tried. Force constants are by central differences: along all 69 directions in PBEsol, and along the soft and polar ones (17 in r²SCAN+rVV10 and 18 in the LDA) in the others, with PBEsol's between the rest. Optical permittivities and Born charges are by perturbation theory, which VASP doesn't have for meta-GGAs. So each permittivity that is labelled r²SCAN+rVV10 has that functional's structure and forces, but PBEsol's optical part and Born charges on that structure. For fields of 1 MV/cm, the atoms are relaxed at fixed strain under the field's forces on their zero-field Born charges, with the symmetry that the field leaves. Gaps are on a finer mesh through Γ. A hybrid's is for the r²SCAN+rVV10 structure, as PBEsol's gap there plus the hybrid's change from it on a coarse mesh. The dielectric-dependent hybrid is PBE0 with its share of exact exchange set to 1 over PBEsol's mean optical permittivity there.", "definitions": "Permittivities are relative and at fixed strain, for one domain with classical ions at 0 K, and have no part from moving walls, hopping defects or carriers. a, b and c are the conventional axes of the ideal anatase structure, as this cell deforms them. Where it shears them, values along a, b and c are along the three perpendicular directions that lie nearest to them. A mean is a third of the trace. A numerical range is for every force constant being 0.1 eV/Å² stiffer or softer, and a permittivity is given as over a value where a direction that carries a dipole is too flat to resolve. The permittivity between two fields is the change in electric displacement over the change in field, each applied to the relaxed cell. An axis's soft mode is the lowest transverse vibration that gives at least a tenth of the ions' permittivity along it, or else the one that gives most. Where several give about a tenth, a slight change in the forces can change which that is. A negative frequency is an imaginary one. A polar distortion is one that allows a polarisation which the ions on their ideal sites wouldn't, and may be only a dopant's off-centring. Shifts are from the nearest ideal sites, less the anions' mean shift. Their polarisation has no part from the electrons, and includes that of the atoms that move around a dopant or vacancy, which isn't ferroelectricity. Space groups hold within 0.012 Å, and coordinations are Hoppe's effective ones. A cell's framework is the bonds of the cations on Ti's sites, up to 1.3 times each one's mean length. The cell counts as its phase while it keeps most of the ideal framework's bonds, gains few others, and keeps roughly its shape, so it may be tilted, distorted, or rebuilt around a dopant.", "known_errors": ["Against measurements, where the first method is judged by marks that were set beforehand. In these checks alone, a cell with any polar distortion counts as having a 1/ε of 0, since none of the measured crystals is ferroelectric.", "1/ε of rutile, anatase, SnO₂ and GeO₂ at room temperature, in r²SCAN+rVV10, PBEsol and the LDA: 7 values are off by a mean 27%, 31% and 21%, or with signs −23%, −31% and −19% (mark 20%). That misses.", "1/ε of rutile, titanates and BaZrO₃ under 50 K, in r²SCAN+rVV10, PBEsol and the LDA: 6 values are off by a mean 32%, 49% and 31%, or with signs −27%, −49% and −2.7% (mark 20%). That misses.", "1/ε between undoped oxides or their axes, in r²SCAN+rVV10, PBEsol and the LDA: 20 changes are off by 23%, 24% and 26% of their mean size (mark 50%); the sign is right in 20, 20 and 20 of 20 (mark 80%). That passes. Scored again afterwards, with each polar cell's own permittivity: 20 changes are off by 24%, 26% and 26% of their mean size; the sign is right in 20, 19 and 20 of 20.", "1/ε with doping or alloying, in rutile, perovskites and MgO, where Al in rutile has only a sign, in r²SCAN+rVV10, PBEsol and the LDA: 7 changes are off by 132%, 122% and 136% of their mean size (mark 50%); the sign is right in 8, 5 and 7 of 10 (mark 80%). That misses. Scored again afterwards, with each polar cell's own permittivity: 7 changes are off by 62%, 72% and 63% of their mean size; the sign is right in 8, 6 and 7 of 10.", "SrTiO₃'s permittivity between ±1 MV/cm at room temperature, from a fit that is probably extrapolated, and which of two directions in rutile a field lowers more, in r²SCAN+rVV10, PBEsol and the LDA: 1 value is off by 39%, 54% and 17%, or with signs 39%, 54% and 17% (mark 30%); the sign is right in 1, 1 and 1 of 1 (mark 100%). That misses.", "Undoped oxides' soft modes at room temperature, in r²SCAN+rVV10, PBEsol and the LDA: 11 values are off by a mean 17%, 27% and 15%, or with signs −14%, −27% and −9% (mark 15%). That misses.", "Undoped oxides' lattice constants at room temperature, in r²SCAN+rVV10, PBEsol and the LDA: 12 values are off by a mean 0.2%, 0.3% and 1.2%, or with signs −0.2%, −0.3% and −1.2% (mark 0.5%). That passes.", "Undoped oxides' optical permittivity, which for the first method is PBEsol's on its structure, in r²SCAN+rVV10, PBEsol and the LDA: 7 values are off by a mean 15%, 16% and 15%, or with signs 15%, 16% and 15% (mark 10%). That misses.", "Undoped oxides' gaps, mostly optical ones, in HSE06, the dielectric-dependent hybrid, r²SCAN+rVV10, PBEsol and the LDA: 18 values are off by a mean 8%, 6%, 29%, 42% and 40%, or with signs −2.6%, 3.0%, −29%, −42% and −40% (mark 10%); 11 changes are off by 38%, 20%, 38%, 48% and 43% of their mean size (mark 50%); the sign is right in 10, 11, 10, 9 and 10 of 11 (mark 80%). That passes.", "A ferroelectric cell's permittivity is that of one frozen domain. So a dopant or strain that makes it more polar can lower it here, and yet raise it at room temperature, by bringing the Curie point nearer. No such permittivity has a check against measurements.", "A finer k-mesh moved a soft mode's force constant by up to 0.1 eV/Å² in rutile, anatase and SrTiO₃, which is about 3% of a permittivity of 100, and 30% of one of 1,000. Equivalent axes can differ by as much. Four cases were repeated whole on finer meshes, which moved their gaps by under 1%.", "In the first 63 repeats in Quantum ESPRESSO, with other potentials, PBEsol's 1/ε differed by a median 3%. Soft crystals differed more: KTaO₃'s permittivity was about 330 here and 2,500 there, and BaO's 109 and 75.", "A doped cell is one arrangement, and not an average over them. So the arrangement, and the cell's shape, can decide the sign of a change, and of a trend with the share.", "The learned potential slightly favours polar forms. Of the first 135 cells that were searched again from another seed, two ended lower, by 1 and 4 meV per formula unit. "], "doubts": ["Some of these results are doubtful; see the notes after them."], "static_permittivity_along_a_b_c": {"r²SCAN+rVV10": [63.8, 36.5, 20.5], "PBEsol": [55.7, 40.0, 21.5], "LDA": [92.6, 32.1, 19.3]}, "mean_static_permittivity": {"r²SCAN+rVV10": 40.2, "PBEsol": 39.1, "LDA": 48.0}, "principal_static_permittivities": {"r²SCAN+rVV10": [19.4, 36.5, 64.8], "PBEsol": [20.3, 40.0, 56.8], "LDA": [19.3, 32.1, 92.6]}, "optical_permittivity_along_a_b_c": {"PBEsol on the r²SCAN+rVV10 structure": [5.8, 5.71, 5.29], "PBEsol": [5.77, 5.7, 5.3], "LDA": [5.85, 5.73, 5.31]}, "along a (the most polarisable axis in PBEsol)": {"static_permittivity's_numerical_range": {"r²SCAN+rVV10": [60.6, 68.7], "PBEsol": [53.8, 58.0], "LDA": [83.4, 112]}, "permittivity_between_fields_of_±1_MV_per_cm": {"r²SCAN+rVV10": 84.4, "PBEsol": 92.6, "LDA": 65.2}, "polarisation_gained_in_each_field_uC_per_cm2": {"r²SCAN+rVV10": [4.28, 10.49], "PBEsol": [4.2, 12.02], "LDA": [5.69, 5.69]}, "energy_stored_in_each_field_J_per_cm3": {"r²SCAN+rVV10": [2.0, 2.27], "PBEsol": [2.02, 2.2], "LDA": [2.47, 2.47]}}, "soft_mode_along_a_b_c_per_cm": {"r²SCAN+rVV10": [99, 263, 279], "PBEsol": [131, 61, 271], "LDA": [41, 263, 276]}, "its_share_of_the_ions'_permittivity": {"r²SCAN+rVV10": [0.17, 0.18, 0.14], "PBEsol": [0.37, 0.11, 0.13], "LDA": [0.16, 0.26, 0.12]}, "the_cell's_lowest_and_highest_optical_vibration_per_cm": {"PBEsol": [52, 879]}, "gap_eV": {"r²SCAN+rVV10": 2.6, "PBEsol": 2.22, "LDA": 2.19, "HSE06": 3.81, "dielectric-dependent hybrid": 3.87}, "dielectric-dependent_hybrid's_share_of_exact_exchange": 0.179, "space_group": {"r²SCAN+rVV10": "P1, with a polar distortion", "PBEsol": "P1, with a polar distortion", "LDA": "Cm, whose arrangement is itself polar"}, "a_b_c_A": {"r²SCAN+rVV10": [3.84, 3.785, 10.113], "PBEsol": [3.841, 3.789, 10.115], "LDA": [3.801, 3.759, 10.045]}, "angles_deg": {"r²SCAN+rVV10": [90.5, 89.9, 90.0], "PBEsol": [90.4, 89.9, 90.0], "LDA": [90.7, 90.0, 90.0]}, "volume_per_formula_unit_A3": {"r²SCAN+rVV10": 36.76, "PBEsol": 36.81, "LDA": 35.88}, "mean_polar_shift_of_Ti_along_a_b_c_A": {"r²SCAN+rVV10": [0.013, 0.006, -0.068], "PBEsol": [0.017, 0.006, -0.065], "LDA": [0.0, 0.012, -0.066]}, "polarisation_of_the_ions'_shifts_by_formal_charges_uC_per_cm2": {"r²SCAN+rVV10": 6.6, "PBEsol": 6.5, "LDA": 6.6}, "what_explains_them_in_r²SCAN+rVV10": {"by_element": {"Ti": {"mean_bond_A": 1.939, "shortest_bond_A": 1.765, "coordination": 5.7, "largest_shift_A": 0.29, "mean_PBEsol_born_charge_along_a_b_c_e": [6.06, 5.95, 5.12]}, "Y": {"mean_bond_A": 2.214, "shortest_bond_A": 2.137, "coordination": 5.8, "largest_shift_A": 0.09, "mean_PBEsol_born_charge_along_a_b_c_e": [4.18, 3.77, 4.27]}, "Sb": {"mean_bond_A": 1.97, "shortest_bond_A": 1.932, "coordination": 6.0, "largest_shift_A": 0.13, "mean_PBEsol_born_charge_along_a_b_c_e": [5.52, 6.16, 5.66]}, "O": {"largest_shift_A": 0.59, "mean_PBEsol_born_charge_along_a_b_c_e": [-2.88, -2.85, -2.54]}}, "framework's_bonds": {"ideal": 48, "lost": 1, "new": 0}, "valence_edge": {"over_the_mean_potential_at_the_oxygen_cores_eV": 122.38, "elements'_shares": {"O": 0.97}}, "conduction_edge": {"over_the_mean_potential_at_the_oxygen_cores_eV": 124.97, "elements'_shares": {"Ti": 0.97}}}, "changes": {"from": "anatase TiO₂, stress-free", "1000 over the mean static permittivity": {"r²SCAN+rVV10": 3.9, "PBEsol": 6.3, "LDA": -1.6, "methods_agree_on_the_sign": "no"}, "the permittivity between fields of ±1 MV/cm along the most polarisable axis": {"r²SCAN+rVV10": 27.1, "PBEsol": 30.0, "LDA": 12.1, "methods_agree_on_the_sign": "yes"}, "the gap, in eV": {"r²SCAN+rVV10": 0.05, "PBEsol": 0.08, "LDA": 0.08, "HSE06": 0.12, "dielectric-dependent hybrid": 0.37, "methods_agree_on_the_sign": "yes"}}, "r²SCAN+rVV10_structure": {"cell_A": [[3.84, 3.784, -0.012], [3.841, -3.786, 0.019], [-0.007, 0.039, -10.113]], "fractional_positions": {"Ti": "0.9982 0.5008 0.5277; 0.2324 0.2659 0.2368; 0.0091 0.9968 0.9959; 0.2665 0.7529 0.7627; 0.7609 0.2477 0.7629; 0.4978 0.4861 0.9961", "Y": "0.4896 0.0098 0.5028", "Sb": "0.7445 0.7543 0.2363", "O": "0.9996 0.4991 0.2319; 0.0187 0.4797 0.7222; 0.0031 0.9905 0.8041; 0.4947 0.0043 0.2816; 0.2675 0.2306 0.0385; 0.2088 0.2899 0.4353; 0.5099 0.9896 0.7322; 0.0021 0.0006 0.1963; 0.2219 0.7514 0.5725; 0.2405 0.7321 0.9601; 0.5087 0.4954 0.8040; 0.7469 0.2788 0.5715; 0.7341 0.7649 0.0390; 0.7784 0.7218 0.4333; 0.7682 0.2602 0.9602; 0.4980 0.4969 0.1961"}}, "notes_on_the_results": {"doubts": ["The cell has a polar distortion in r²SCAN+rVV10 and PBEsol but not in the LDA, so their static permittivities may lie on opposite sides of a polar instability.", "In r²SCAN+rVV10 and PBEsol a field of 1 MV/cm seems to switch the cell to another polarisation or form, which may even lie slightly lower, so the permittivity between the fields includes that jump, and may not be reversible.", "In r²SCAN+rVV10, PBEsol and the LDA the cell is polar, so its permittivity may be a frozen ferroelectric's, and far from that at room temperature."]}, "run_times": ["a search with the learned potential PET-MAD (24 atoms): 120 s on 16 vCPUs (AMD EPYC).", "PBEsol relaxation in VASP, 4 runs (24 atoms): 163 to 258 s each on 16 vCPUs (AMD EPYC, Intel Xeon).", "PBEsol forces on displaced atoms in VASP, 6 runs (24 atoms): 958 to 1,575 s each on 16 vCPUs (AMD EPYC, Intel Xeon).", "r²SCAN+rVV10 relaxation in VASP (24 atoms): 944 s on 16 vCPUs (AMD EPYC).", "PBEsol permittivity and Born charges by perturbation theory in VASP, 2 runs (24 atoms): 1,007 to 1,017 s each on 16 vCPUs (AMD EPYC, Intel Xeon).", "r²SCAN+rVV10 forces on displaced atoms in VASP, 5 runs (24 atoms): 793 to 1,204 s each on 16 vCPUs (AMD EPYC, Intel Xeon).", "r²SCAN+rVV10 relaxation under constant forces in VASP, 5 runs (24 atoms): 315 to 1,325 s each on 16 vCPUs (AMD EPYC).", "r²SCAN+rVV10 levels on a fine mesh in VASP (24 atoms): 684 s on 16 vCPUs (AMD EPYC).", "PBEsol relaxation under constant forces in VASP, 2 runs (24 atoms): 312 to 642 s each on 16 vCPUs (AMD EPYC).", "PBEsol levels on a fine mesh in VASP, 2 runs (24 atoms): 311 to 354 s each on 16 vCPUs (AMD EPYC).", "LDA relaxation in VASP (24 atoms): 341 s on 16 vCPUs (AMD EPYC).", "LDA forces on displaced atoms in VASP, 2 runs (24 atoms): 85 to 662 s each on 16 vCPUs (AMD EPYC).", "LDA permittivity and Born charges by perturbation theory in VASP (24 atoms): 1,324 s on 16 vCPUs (AMD EPYC).", "LDA relaxation under constant forces in VASP (24 atoms): 304 s on 16 vCPUs (AMD EPYC).", "LDA levels on a fine mesh in VASP (24 atoms): 389 s on 16 vCPUs (AMD EPYC).", "HSE06 single point in VASP (24 atoms): 730 s on 32 vCPUs (AMD EPYC).", "dielectric-dependent hybrid single point in VASP (24 atoms): 925 s on 32 vCPUs (AMD EPYC)."]}